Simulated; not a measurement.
{"formula": "MgPd7", "space_group": "Fm-3m", "property": "orbital make-up of the electronic states", "method": {"name": "r²SCAN, with Löwdin's projections of the states", "program": "our DFT code", "known_error": "In our tests on 61 crystals, our DFT code and VASP agreed within 0.05 eV on a centre and 1 point on a share nine times in ten, but another choice of orbitals often changes a share by 10 to 60% of itself, and typically moves a centre by 0.1 eV, or by 0.3 for an early metal's d and 0.7 for a metal's p."}, "notes": ["Our DFT code projects the states on free atoms' orbitals, made orthogonal by Löwdin's method, and our own script averages over energy, so counts and shares are approximate."], "caution": "Some of these results are doubtful; see the notes after them.", "values": {"filled_shells": null, "shares_at_the_fermi_level_percent": null}, "structure": {"cell": {"a": 7.829}, "sites": [["Mg", "4a", 0, 0, 0], ["Pd", "4b", 0.5, 0.5, 0.5], ["Pd", "24d", 0, 0.25, 0.25]], "relaxed_in": "r²SCAN", "starting_structure": "a calculated one from the Open Quantum Materials Database"}, "ground_state": {"method": "r²SCAN", "program": "our DFT code", "energy_above_hull_meV_per_atom": 0, "magnetic_order": "none"}, "notes_on_the_results": {"notes": ["A run for this analysis departs from the ground state's: a moment differs by 1.17 μB. So one of the two isn't converged, or they are in different states. For that reason its figures, which follow, don't count as the crystal's values. Filled states per atom, of the shells that this analysis covers, with their centre, and in brackets their mean energies around the 10% and the 90% mark: Pd 4d, 9.3 electrons at −2.59 eV (−4.54 to −0.63). Energies are from the Fermi level, and states are counted down to −12 eV. A shell may have gaps between its marks, and a little weight in a distant band can pull either one far out.", "A run for this analysis departs from the ground state's: a moment differs by 1.17 μB. So one of the two isn't converged, or they are in different states. For that reason its figures, which follow, don't count as the crystal's values. States at the Fermi level, per eV and per atom of each element: Pd 4d 1.612. So the states there are 93% Pd 4d and 7% in other orbitals. All the states, of both spins, per eV and atom: 1.520 at the Fermi level. Below it they average 1.426 over 0.3 eV and 1.516 over 1.5 eV, and above it 0.783 and 0.395. Within 1.5 eV of the Fermi level, and averaged over about 0.1 eV, that density is highest (2.26) at the lower end of that range. It is lowest (0.25) at +0.80 eV."]}, "run_times": {"this_property": ["Our DFT code, r²SCAN single point with density of states, 2 runs (8 atoms, 15×15×15 k-mesh for the density of states, spin-polarised): 20 s (8×8×8 k-mesh) and 32 s (12×12×12 k-mesh) on 16 vCPUs (AMD EPYC)."]}}